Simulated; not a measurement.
{"formula": "Rh2SbTe", "space_group": "P-6m2", "property": "electric field gradients and quadrupole couplings", "method": {"name": "r²SCAN", "program": "dft", "known_error": "In our tests on 74 crystals, 83 quadrupole couplings of various elements lay typically 10% from the measured ones, and within 25% four times in five, though small ones can be far off."}, "notes": ["The gradients are for atoms at rest. Vzz is the tensor's principal value of largest size. A coupling is the size of eQVzz/h, for the isotope's tabulated quadrupole moment Q (Stone, IAEA, INDC(NDS)-0833, 2021).", "Spin–orbit coupling is left out, which can move the gradients at and beside Sb and Te. In our tests it moved some heavy elements' by next to nothing, and Bi's in Bi₂Se₃ by over half."], "caution": "Some of these results are doubtful; see the notes after them.", "structure": {"cell": {"a": 4.003, "c": 5.637}, "sites": [["Rh", "2g", 0, 0, 0.2469], ["Sb", "1c", "1/3", "2/3", 0], ["Te", "1f", "2/3", "1/3", 0.5]], "relaxed_in": "r²SCAN", "starting_structure": "a calculated one from the Alexandria database"}, "values": {"sites": {"Rh": {"Vzz_1e21_V_per_m2": -1.84, "asymmetry": 0.0}, "Sb": {"Vzz_1e21_V_per_m2": 11.0, "asymmetry": 0.0, "Vzz_axis": "along c", "isotope": "121Sb", "quadrupole_coupling_size_MHz": 145, "highest_NQR_line_MHz": 43.4}, "Te": {"Vzz_1e21_V_per_m2": 4.53, "asymmetry": 0.0}}}, "ground_state": {"method": "r²SCAN", "program": "dft", "energy_above_hull_meV_per_atom": 34, "magnetic_order": "none"}, "notes_on_the_results": {"notes": ["By Löwdin's projections, Sb's p orbital along the axis of Vzz holds 1.03 electrons, and the two across it 1.09 each on average. These counts move charge from anions to cations, so they compare only between sites with like neighbours, and to about 0.03 electron. In our tests an imbalance of under 0.2 electron followed the gradient poorly.", "At Rh and Te, a coarser mesh of k-points may change the gradient by up to a quarter, or by 0.04 × 10²¹ V/m² where it is small."]}, "run_times": {"this_property": ["r²SCAN single point with electric field gradients (4 atoms, 15,680 k-points): 19 s on 16 vCPUs (AMD EPYC).", "r²SCAN single point with electric field gradients (4 atoms, 6,000 k-points): 24 s on 4 vCPUs (AMD EPYC).", "r²SCAN single point (4 atoms, 3,468 k-points): 26 s on 4 vCPUs (AMD EPYC).", "Together these used 8.4 vCPU-minutes."]}}